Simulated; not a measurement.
{"formula": "SrZn(CO3)2", "space_group": "R-3", "property": "band gap", "method": {"name": "HSE06, without phonons or spin–orbit coupling, but for the values that name the coupling", "program": "dft"}, "notes": ["HSE06's band edges were sought on its k-mesh, at points where the ground state's bands lie at or near their edges, and where its own levels pointed to a narrower gap. So a place that symmetry doesn't fix is usually taken from those bands, and is only rough.", "Coordinates of k are in the reciprocal axes of the conventional cell."], "structure": {"cell": {"a": 4.907, "c": 16.633}, "sites": [["Sr", "3a", 0, 0, 0], ["Zn", "3b", 0, 0, 0.5], ["C", "6c", 0, 0, 0.239], ["O", "18f", 0.0503, 0.2836, 0.241]], "relaxed_in": "r²SCAN", "starting_structure": "a calculated one, made by putting other elements into a structure from the Materials Project or the Crystallography Open Database and relaxing it with the learned potential PET-OMat"}, "values": {"band_gap_eV": 6.1, "gap_type": "indirect", "valence_top_at": "zone-boundary point k = (0.5, 0, 0.5)", "conduction_bottom_at": "zone-boundary point k = (0, 0, 1.5)", "least_direct_gap_eV": 6.8, "least_direct_gap_at": "near k = (0.02, 0.07, 1.22)", "band_gap_with_spin_orbit_eV": 6.1}, "ground_state": {"method": "r²SCAN", "program": "dft", "energy_above_hull_meV_per_atom": 23, "band_gap_eV": 4.72, "magnetic_order": "none"}, "notes_on_the_results": {"notes": ["Spin–orbit coupling doesn't change the gap in r²SCAN on this structure, and so is taken not to change HSE06's."], "on_the_method": {"known_error": "In our tests on 19 crystals other than halides to which it gave over 6 eV, HSE06 missed the measured gap, mostly an edge of absorption, by 0.65 eV on average, and was usually too narrow."}}, "run_times": {"this_property": ["HSE06 single point with band energies (10 atoms, 4×4×4 k-mesh, bands at 1 k-point): 12 s on 16 vCPUs (AMD EPYC).", "r²SCAN+SOC single point with band energies (10 atoms, 81 k-points, with a search for the band edges over many further k-points): 11 s on 16 vCPUs (AMD EPYC).", "Together these used 6.1 vCPU-minutes.", "Of these, the runs added for a study of the band edges with spin–orbit coupling (methods run: r²SCAN+SOC) used 2.9 vCPU-minutes.", "A calculation may also rest on runs that weren't added for it."]}}